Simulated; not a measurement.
{"formula": "Sc5Sb2", "space_group": "Cmcm", "property": "electric field gradients and quadrupole couplings", "method": {"name": "r²SCAN", "program": "dft", "known_error": "In our tests on 74 crystals, none a known magnet or with a U, 83 quadrupole couplings lay typically 10% from the measured ones, but small ones can be far off, and in four salts with nearly degenerate d orbitals Fe's Mössbauer splittings were mostly 1.6 to 3 times too large."}, "notes": ["The gradients are for atoms at rest. Vzz is the tensor's principal value of largest size. A coupling is the size of eQVzz/h, for the isotope's tabulated quadrupole moment Q (Stone, IAEA, INDC(NDS)-0833, 2021). A site's number counts its element's sites in the structure's order.", "Spin–orbit coupling is left out, which can move the gradients at and beside Sb. In our tests it moved some heavy elements' by next to nothing, and Bi's in Bi₂Se₃ by over half.", "The gradients are those of the magnetic state, whose order, uneven filling of the orbitals or slight distortion can give a site a gradient or an asymmetry that the structure's symmetry forbids. Where it makes a site's atoms differ, the largest is given. An NQR line leaves out the hyperfine field of that order, which would split it."], "caution": "The crystal's structure or ground state is in some doubt; see the notes after the results.", "values": {"sites": {"Sc1": {"Vzz_1e21_V_per_m2": -2.51, "asymmetry": 0.49, "isotope": "45Sc", "quadrupole_coupling_size_MHz": 13.4, "highest_NQR_line_MHz": 2.79}, "Sc2": {"Vzz_1e21_V_per_m2": -0.14, "asymmetry": 0.57, "isotope": "45Sc", "quadrupole_coupling_size_MHz": 0.744, "highest_NQR_line_MHz": 0.154}, "Sc3": {"Vzz_1e21_V_per_m2": -2.36, "asymmetry": 0.48, "isotope": "45Sc", "quadrupole_coupling_size_MHz": 12.5, "highest_NQR_line_MHz": 2.62}, "Sc4": {"Vzz_1e21_V_per_m2": -3.37, "asymmetry": 0.02, "isotope": "45Sc", "quadrupole_coupling_size_MHz": 18.0, "highest_NQR_line_MHz": 3.85}, "Sc5": {"Vzz_1e21_V_per_m2": -3.52, "asymmetry": 0.0, "isotope": "45Sc", "quadrupole_coupling_size_MHz": 18.7, "highest_NQR_line_MHz": 4.02}, "Sb1": {"Vzz_1e21_V_per_m2": -1.35, "asymmetry": 0.19, "Vzz_axis": "along b (towards a neighbouring Sc)", "isotope": "121Sb", "quadrupole_coupling_size_MHz": 17.7, "highest_NQR_line_MHz": 5.28}, "Sb2": {"Vzz_1e21_V_per_m2": -1.39, "asymmetry": 0.1, "Vzz_axis": "along b (towards a neighbouring Sc)", "isotope": "121Sb", "quadrupole_coupling_size_MHz": 18.3, "highest_NQR_line_MHz": 5.48}}}, "structure": {"cell": {"a": 4.254, "b": 36.491, "c": 4.233}, "sites": [["Sc", "4c", 0, 0.0343, 0.25], ["Sc", "4c", 0, 0.2499, 0.25], ["Sc", "4c", 0, 0.4645, 0.25], ["Sc", "4c", 0, 0.6099, 0.25], ["Sc", "4c", 0, 0.8238, 0.25], ["Sb", "4c", 0, 0.6901, 0.25], ["Sb", "4c", 0, 0.9046, 0.25]], "relaxed_in": "r²SCAN", "starting_structure": "a calculated one from the Alexandria database"}, "ground_state": {"method": "r²SCAN", "program": "dft", "energy_above_hull_meV_per_atom": 22, "magnetic_order": "ferrimagnetic", "kind_of_order_is_decided_in_this_method": false}, "notes_on_the_results": {"notes": ["By Löwdin's projections, Sb1's p orbital along the axis of Vzz holds 1.39 electrons, and the two across it 1.37 each on average; Sb2's p orbital along the axis of Vzz holds 1.40 electrons, and the two across it 1.37 each on average. These counts move charge from anions to cations, so they compare only between sites with like neighbours, and to about 0.03 electron. In our tests an imbalance of under 0.2 electron followed the gradient poorly.", "At Sc1, Sc2, Sc3, Sc4 and Sc5, a coarser mesh of k-points may change the gradient by up to a quarter, or by 0.04 × 10²¹ V/m² where it is small.", "The remaining notes are on the crystal's structure and ground state.", "The magnetic order is undecided, since the lowest states are too close to rank with confidence. DFT often gives a metal weak moments that the real one lacks, so this one's may not be real."]}, "run_times": {"this_property": ["r²SCAN single point with electric field gradients, 2 runs (14 atoms, spin-polarised): 44 s (256 k-points) and 76 s (675 k-points) on 16 vCPUs (AMD EPYC).", "r²SCAN single point (14 atoms, 256 k-points, spin-polarised): 60 s on 16 vCPUs (AMD EPYC).", "Together these used 48 vCPU-minutes."]}}